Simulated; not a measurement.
{"material": "amorphous Be₀.₈Sr₀.₂O₁ on 4H-SiC", "family": "amorphous insulators on GaN and silicon carbide", "design": {"channel": "4H-SiC", "host": "Be", "guest": "Sr", "share": 0.2, "nitrogen": 0}, "what": "one cell of amorphous Be₀.₈Sr₀.₂O₁", "formula": "Be56Sr14O70", "method": "Quenched from the melt with the learned potential PET-MAD, which also gave the vibrations, and relaxed with its cell in r²SCAN (our DFT code). The gap with vibrations is from one snapshot, so its difference from the gap at rest is noisy. A gap is at Γ. It passes over one filled level for every 20 anions, and up to as many empty ones that are spread over fewer than ten atoms. The optical permittivity is from r²SCAN in VASP.", "check_against_measurements": {"summary": "Barriers for holes were compared with 18 photoemission values from three groups, mostly of simple oxides on GaN. A change of insulator within one group's values was 0.63 eV off, against 1.03 eV for predicting no change, but among the metal oxides alone it was hardly better than predicting no change. Barriers for electrons failed the same check (1.6 eV off, no better than no change), and oxynitrides, the interface's own dipole and the other properties are unchecked.", "properties": {"barrier for holes": {"bar": "missed, with an error in a change of 0.63 eV, where 0.5 was allowed and predicting no change gives 1.03", "least_change_taken_as_resolved": "0.65 eV"}}, "failed": {"barrier for electrons": "an error in a change of 1.63 eV, against a bar of 0.50 and 1.60 for predicting no change"}}, "known_limit": "Against 12 measured cases on GaN and SiC, ten of this method's conduction edges were within about 0.8 eV, as often high as low. MgO's was about 3 eV too low, and that of an oxide of Al and Ti 1.5 eV too high. So a change in the barrier for electrons between insulators was no better than predicting none.", "caveats": ["By our own rule, a cell is partly crystallised if its cations' strongest Bragg peak is over half a perfect crystal's. Glassy ones have 0.15 to 0.4 of it, and some lie between.", "The hybrid's gaps of these glasses can miss those of real films by about 2 eV either way. Silica's is 9.9 eV against a measured 8.9 (Afanas'ev and Stesmans, 2000), and MgO's barriers on GaN are 2.3 eV for holes and 0.1 for electrons, against a measured 1.2 and 2.8 (Supardan and colleagues, 2019)."], "quench_ps": 14.4, "partly_crystallised": false, "density_g_cm3": 3.123, "optical_permittivity_zz": 2.749, "gap_ev": {"r2scan": 4.517, "hse06": 5.599, "dielectric_dependent_pbe0": 7.408, "dielectric_dependent_pbe0_with_vibrations": 7.397}, "cations": {"Be": {"anions_around": 3.5, "median_bond_angstrom": 1.595}, "Sr": {"anions_around": 7.143, "median_bond_angstrom": 2.595}}, "largest_force_left_ev_angstrom": 0.038, "structure_from_learned_potential": {"lattice_angstrom": [[11.513, 0.0, 0.0], [0.0, 11.513, 0.0], [0.0, 0.0, 11.513]], "sites_fractional": [["Be", 0.9497, 0.3837, 0.6681], ["O", 0.8498, 0.1729, 0.5532], ["O", 0.6417, 0.3385, 0.7332], ["Be", 0.7503, 0.11, 0.1662], ["O", 0.0081, 0.8125, 0.3754], ["Be", 0.7744, 0.3976, 0.718], ["Be", 0.3319, 0.1106, 0.7988], ["O", 0.2637, 0.1117, 0.4474], ["O", 0.112, 0.5814, 0.8908], ["Be", 0.3181, 0.1854, 0.3592], ["O", 0.6289, 0.26, 0.9575], ["O", 0.3026, 0.7777, 0.9981], ["O", 0.9303, 0.9202, 0.0604], ["Be", 0.4165, 0.8496, 0.03], ["O", 0.9265, 0.0451, 0.8508], ["O", 0.3425, 0.5741, 0.8974], ["Be", 0.2872, 0.7077, 0.1182], ["Be", 0.9713, 0.7113, 0.2998], ["Be", 0.5302, 0.0694, 0.2372], ["Be", 0.5468, 0.6339, 0.3383], ["O", 0.9521, 0.6538, 0.7414], ["O", 0.4031, 0.0027, 0.7657], ["Be", 0.172, 0.6822, 0.3114], ["Be", 0.8399, 0.6158, 0.6705], ["O", 0.815, 0.6757, 0.5579], ["O", 0.9937, 0.0031, 0.4983], ["O", 0.2142, 0.7787, 0.2229], ["O", 0.8542, 0.1956, 0.2266], ["Be", 0.3685, 0.2981, 0.9704], ["Be", 0.4379, 0.8709, 0.7285], ["O", 0.8288, 0.8602, 0.735], ["Sr", 0.0942, 0.2479, 0.8531], ["Be", 0.104, 0.5485, 0.1722], ["Be", 0.5138, 0.6662, 0.1194], ["Be", 0.8999, 0.2115, 0.0902], ["Be", 0.7588, 0.2393, 0.9795], ["O", 0.8934, 0.3505, 0.7835], ["O", 0.5095, 0.5408, 0.0615], ["O", 0.5666, 0.6102, 0.8539], ["Be", 0.2161, 0.5301, 0.9654], ["Sr", 0.0945, 0.1879, 0.5337], ["O", 0.8463, 0.3281, 0.0314], ["Be", 0.8621, 0.5781, 0.1563], ["O", 0.2678, 0.1922, 0.7083], ["O", 0.7573, 0.5405, 0.0745], ["Be", 0.8699, 0.0529, 0.4948], ["Be", 0.3353, 0.746, 0.296], ["Be", 0.5734, 0.2718, 0.0988], ["O", 0.7696, 0.9791, 0.4492], ["O", 0.4855, 0.5243, 0.3979], ["Sr", 0.2348, 0.9787, 0.2799], ["O", 0.3787, 0.8456, 0.38], ["O", 0.2806, 0.2911, 0.2873], ["Be", 0.9093, 0.7757, 0.8098], ["Sr", 0.3557, 0.4726, 0.1971], ["Be", 0.7279, 0.1319, 0.6108], ["Be", 0.3464, 0.2117, 0.1803], ["O", 0.1365, 0.0429, 0.941], ["O", 0.5578, 0.7448, 0.4169], ["O", 0.7519, 0.5379, 0.7437], ["Sr", 0.4269, 0.0707, 0.5662], ["O", 0.282, 0.6291, 0.3626], ["Sr", 0.7379, 0.7983, 0.0969], ["Sr", 0.5108, 0.5155, 0.6653], ["Be", 0.0847, 0.6344, 0.774], ["Sr", 0.9058, 0.5121, 0.9114], ["Be", 0.3763, 0.5909, 0.4449], ["Be", 0.1768, 0.4805, 0.6713], ["O", 0.4294, 0.2861, 0.0984], ["O", 0.778, 0.7145, 0.8873], ["O", 0.3814, 0.6584, 0.5609], ["Be", 0.1445, 0.3113, 0.2753], ["Sr", 0.989, 0.8038, 0.5851], ["Be", 0.7251, 0.8383, 0.8368], ["Be", 0.9963, 0.1563, 0.2465], ["Be", 0.5105, 0.8563, 0.3528], ["O", 0.8661, 0.4258, 0.2306], ["Be", 0.4778, 0.5322, 0.9327], ["Be", 0.2966, 0.6835, 0.6656], ["O", 0.5849, 0.8324, 0.7988], ["O", 0.4208, 0.1356, 0.2831], ["O", 0.4692, 0.8697, 0.5947], ["Be", 0.772, 0.4079, 0.1185], ["O", 0.7807, 0.9812, 0.2158], ["O", 0.3485, 0.7615, 0.7636], ["O", 0.9835, 0.5481, 0.0984], ["O", 0.7586, 0.3302, 0.3972], ["O", 0.0303, 0.1816, 0.1023], ["O", 0.028, 0.8368, 0.845], ["Be", 0.6992, 0.6176, 0.8368], ["O", 0.1741, 0.6218, 0.6703], ["O", 0.4197, 0.9781, 0.0509], ["Be", 0.8113, 0.2951, 0.5125], ["O", 0.2966, 0.431, 0.7113], ["Be", 0.8325, 0.3095, 0.2918], ["Be", 0.5804, 0.3323, 0.8565], ["O", 0.4058, 0.7008, 0.1902], ["Be", 0.7139, 0.9733, 0.3314], ["Be", 0.035, 0.9709, 0.8808], ["O", 0.2538, 0.1238, 0.1188], ["O", 0.5318, 0.7711, 0.0202], ["Be", 0.5537, 0.7409, 0.8899], ["O", 0.8409, 0.4031, 0.5873], ["O", 0.745, 0.9384, 0.9238], ["O", 0.4482, 0.3072, 0.606], ["O", 0.2528, 0.3847, 0.9467], ["Be", 0.5725, 0.2734, 0.6346], ["Be", 0.9833, 0.4284, 0.1664], ["O", 0.642, 0.3793, 0.1641], ["Be", 0.9129, 0.9698, 0.18], ["O", 0.3608, 0.1672, 0.9188], ["O", 0.08, 0.3909, 0.6504], ["O", 0.0646, 0.6164, 0.2883], ["O", 0.7181, 0.0551, 0.7147], ["Be", 0.3294, 0.443, 0.8451], ["O", 0.0563, 0.236, 0.3368], ["O", 0.2135, 0.59, 0.0959], ["O", 0.6216, 0.1874, 0.5504], ["Be", 0.6275, 0.5181, 0.1305], ["Be", 0.9945, 0.9432, 0.3786], ["Sr", 0.5699, 0.0442, 0.8976], ["O", 0.6127, 0.6253, 0.224], ["Be", 0.8555, 0.0047, 0.9711], ["O", 0.8571, 0.6838, 0.2392], ["O", 0.5776, 0.9609, 0.3081], ["Be", 0.3342, 0.0747, 0.0182], ["O", 0.4622, 0.3946, 0.8757], ["Sr", 0.0773, 0.7674, 0.0313], ["Sr", 0.6787, 0.8466, 0.5864], ["Sr", 0.5623, 0.3025, 0.3608], ["Be", 0.3219, 0.7083, 0.8833], ["Be", 0.4371, 0.7795, 0.5038], ["Be", 0.3339, 0.3047, 0.6745], ["O", 0.11, 0.4118, 0.1978], ["O", 0.8041, 0.1229, 0.0326], ["O", 0.0086, 0.015, 0.2649], ["Sr", 0.7867, 0.5482, 0.4024], ["Be", 0.1322, 0.1094, 0.0567], ["O", 0.6169, 0.1513, 0.1744], ["Be", 0.8189, 0.9947, 0.7813]]}, "structure_after_r2scan": {"lattice_angstrom": [[11.388, -0.144, -0.124], [-0.144, 11.277, 0.072], [-0.124, 0.072, 11.807]], "sites_fractional": [["Be", 0.9375, 0.3832, 0.6775], ["O", 0.8639, 0.1686, 0.5691], ["O", 0.6353, 0.3486, 0.7454], ["Be", 0.7468, 0.1036, 0.148], ["O", 0.0323, 0.8045, 0.3806], ["Be", 0.7635, 0.4081, 0.7215], ["Be", 0.3251, 0.0994, 0.8102], ["O", 0.2575, 0.1236, 0.443], ["O", 0.1082, 0.5799, 0.8924], ["Be", 0.3183, 0.1902, 0.351], ["O", 0.6374, 0.2775, 0.9625], ["O", 0.3074, 0.784, 0.9951], ["O", 0.9334, 0.9227, 0.0572], ["Be", 0.4272, 0.8411, 0.0615], ["O", 0.9285, 0.0536, 0.847], ["O", 0.3385, 0.5737, 0.9012], ["Be", 0.2876, 0.7114, 0.1123], ["Be", 0.9849, 0.7028, 0.3054], ["Be", 0.5092, 0.0467, 0.1948], ["Be", 0.5522, 0.633, 0.3558], ["O", 0.9477, 0.654, 0.7402], ["O", 0.4016, 0.9968, 0.7725], ["Be", 0.1807, 0.676, 0.3024], ["Be", 0.8359, 0.62, 0.6624], ["O", 0.8227, 0.6828, 0.5502], ["O", 0.9838, 0.9957, 0.4932], ["O", 0.2144, 0.7788, 0.215], ["O", 0.8484, 0.1918, 0.2188], ["Be", 0.3662, 0.2952, 0.9704], ["Be", 0.4432, 0.8677, 0.7316], ["O", 0.8238, 0.8649, 0.7321], ["Sr", 0.0811, 0.2463, 0.8495], ["Be", 0.1021, 0.5432, 0.165], ["Be", 0.518, 0.6711, 0.1243], ["Be", 0.9038, 0.2096, 0.0926], ["Be", 0.769, 0.2557, 0.9774], ["O", 0.88, 0.3595, 0.7933], ["O", 0.5058, 0.5441, 0.067], ["O", 0.5621, 0.6086, 0.8591], ["Be", 0.2149, 0.5255, 0.9681], ["Sr", 0.0852, 0.1975, 0.5271], ["O", 0.8646, 0.3406, 0.0429], ["Be", 0.8678, 0.5766, 0.1703], ["O", 0.2565, 0.1814, 0.7203], ["O", 0.7529, 0.5447, 0.0898], ["Be", 0.865, 0.0571, 0.4909], ["Be", 0.3402, 0.7562, 0.2875], ["Be", 0.5717, 0.2713, 0.0953], ["O", 0.7543, 0.0053, 0.4308], ["O", 0.4917, 0.5276, 0.4229], ["Sr", 0.2276, 0.979, 0.2846], ["O", 0.375, 0.8521, 0.3812], ["O", 0.2636, 0.2855, 0.2719], ["Be", 0.9073, 0.7791, 0.802], ["Sr", 0.3697, 0.4675, 0.2091], ["Be", 0.7422, 0.1444, 0.6272], ["Be", 0.3411, 0.2099, 0.1768], ["O", 0.1366, 0.0428, 0.9368], ["O", 0.5558, 0.753, 0.4211], ["O", 0.7371, 0.5522, 0.7315], ["Sr", 0.4041, 0.0721, 0.5788], ["O", 0.3, 0.6297, 0.346], ["Sr", 0.7507, 0.7857, 0.089], ["Sr", 0.5025, 0.5169, 0.6631], ["Be", 0.08, 0.6289, 0.7757], ["Sr", 0.8931, 0.526, 0.9148], ["Be", 0.378, 0.5946, 0.4467], ["Be", 0.1718, 0.4749, 0.6759], ["O", 0.4259, 0.2858, 0.0958], ["O", 0.7775, 0.7155, 0.8843], ["O", 0.3673, 0.6648, 0.5578], ["Be", 0.129, 0.3096, 0.2518], ["Sr", 0.0068, 0.7977, 0.5858], ["Be", 0.7235, 0.8395, 0.8329], ["Be", 0.9875, 0.1469, 0.2429], ["Be", 0.5075, 0.8605, 0.3501], ["O", 0.8748, 0.4316, 0.2306], ["Be", 0.4735, 0.5324, 0.9389], ["Be", 0.2914, 0.6832, 0.6655], ["O", 0.5821, 0.831, 0.7997], ["O", 0.4168, 0.1359, 0.2758], ["O", 0.4698, 0.8737, 0.5976], ["Be", 0.7711, 0.4092, 0.1362], ["O", 0.7775, 0.9732, 0.2018], ["O", 0.3469, 0.7574, 0.7626], ["O", 0.9802, 0.5657, 0.0931], ["O", 0.8032, 0.3203, 0.4004], ["O", 0.0313, 0.1678, 0.1085], ["O", 0.0276, 0.8408, 0.8381], ["Be", 0.6905, 0.6255, 0.8266], ["O", 0.1671, 0.618, 0.6734], ["O", 0.4353, 0.9811, 0.0845], ["Be", 0.798, 0.2904, 0.5256], ["O", 0.2944, 0.4263, 0.7141], ["Be", 0.8884, 0.3047, 0.3033], ["Be", 0.5772, 0.341, 0.8633], ["O", 0.4143, 0.7399, 0.1772], ["Be", 0.7082, 0.9699, 0.3133], ["Be", 0.0364, 0.9749, 0.8718], ["O", 0.2536, 0.113, 0.1151], ["O", 0.5445, 0.7741, 0.0216], ["Be", 0.5532, 0.7418, 0.8953], ["O", 0.8284, 0.4064, 0.5982], ["O", 0.7495, 0.9419, 0.9165], ["O", 0.4473, 0.2842, 0.6302], ["O", 0.2456, 0.3768, 0.9421], ["Be", 0.5783, 0.2786, 0.6458], ["Be", 0.9681, 0.4235, 0.1313], ["O", 0.6402, 0.3736, 0.1725], ["Be", 0.912, 0.9649, 0.1755], ["O", 0.3679, 0.1569, 0.9252], ["O", 0.0699, 0.3842, 0.6582], ["O", 0.0735, 0.602, 0.2875], ["O", 0.7099, 0.0636, 0.7209], ["Be", 0.3243, 0.4411, 0.8478], ["O", 0.0285, 0.2524, 0.3259], ["O", 0.2209, 0.5859, 0.0967], ["O", 0.6579, 0.2285, 0.5578], ["Be", 0.6233, 0.5159, 0.1403], ["Be", 0.9947, 0.9333, 0.3798], ["Sr", 0.5732, 0.0485, 0.8993], ["O", 0.5998, 0.6195, 0.2359], ["Be", 0.8608, 0.0096, 0.9665], ["O", 0.8637, 0.6843, 0.2513], ["O", 0.5726, 0.9588, 0.2893], ["Be", 0.3448, 0.0706, 0.0291], ["O", 0.4556, 0.3925, 0.8837], ["Sr", 0.0819, 0.7722, 0.0224], ["Sr", 0.6822, 0.8549, 0.5776], ["Sr", 0.6266, 0.2253, 0.343], ["Be", 0.3211, 0.711, 0.8837], ["Be", 0.4323, 0.7871, 0.5045], ["Be", 0.3302, 0.2941, 0.6897], ["O", 0.0968, 0.4022, 0.1645], ["O", 0.8078, 0.1307, 0.0224], ["O", 0.0025, 0.0079, 0.2688], ["Sr", 0.7937, 0.537, 0.4059], ["Be", 0.1324, 0.103, 0.0524], ["O", 0.6118, 0.1388, 0.1489], ["Be", 0.8138, 0.999, 0.7851]]}, "run_times": ["r²SCAN and HSE06 on the channel's crystal in our DFT code (8 atoms): 8 s on 16 vCPUs (Intel Xeon).", "melt, quench and vibrations of the glass with PET-MAD, 6 runs (140 atoms): 1,829 to 1,855 s each on 4 vCPUs (Intel Xeon).", "r²SCAN relaxation of the glass in our DFT code, 6 runs (140 atoms): 88 to 543 s each on 16 vCPUs (AMD EPYC, Intel Xeon).", "levels of the glass in our DFT code, once with HSE06 and twice with dielectric-dependent PBE0, 6 runs (140 atoms): 239 to 446 s each on 16 vCPUs (AMD EPYC, Intel Xeon).", "melt and quench of the insulator on the channel with PET-MAD, 10 runs (310 atoms): 665 to 1,106 s each on 16 vCPUs (AMD EPYC, Intel Xeon).", "r²SCAN relaxation of the stack in our DFT code, 10 runs (406 atoms): 193 to 436 s each on 16 vCPUs (AMD EPYC, Intel Xeon)."]}